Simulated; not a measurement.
{"formula": "Pd(BF4)F", "space_group": "C2/c", "property": "spin–orbit splittings at the band edges", "method": {"name": "r²SCAN with spin–orbit coupling", "program": "dft", "known_error": "In our tests on 11 semiconductors with no atom heavier than tellurium, r²SCAN's split-off energies were typically 5% under the measured ones (in Carrier and Wei, arXiv:cond-mat/0403409), while its gaps are usually too narrow, and its spin splittings have had only one test against measurement (Sakano et al., arXiv:1205.3005)."}, "notes": ["The bands, and so the gap, were made self-consistent with spin–orbit coupling, with no atom moved.", "The crystal has an inversion, which with time reversal keeps every level twofold, so no band's spins are split.", "Coordinates of k are in the reciprocal axes of the conventional cell.", "The remaining notes are on the crystal's structure and ground state.", "In our tests on compounds of Rh, Ir, Pd, Pt or Au with oxygen or a halogen, the gap in r²SCAN+rVV10 was typically 30 to 50% narrower than HSE06's, which may itself be too wide."], "caution": "The crystal's structure or ground state is in some doubt; see the notes after the results.", "structure": {"cell": {"a": 8.141, "b": 7.11, "c": 6.894, "beta": 119.63}, "sites": [["Pd", "4a", 0, 0, 0], ["B", "4e", 0, 0.3647, 0.25], ["F", "4e", 0, 0.8687, 0.25], ["F", "8f", 0.1051, 0.239, 0.1826], ["F", "8f", 0.1294, 0.4649, 0.4264]], "relaxed_in": "r²SCAN+rVV10", "starting_structure": "a calculated one from the Alexandria database"}, "values": {"r²SCAN_gap_without_the_coupling_eV": 1.19, "r²SCAN_gap_with_the_coupling_eV": 1.12, "valence_top_at": "near k = (0.65, 0.01, 0)", "conduction_bottom_at": "near k = (0.02, 0.56, 0)", "valence_spin_splitting_meV": 0, "valence_spin_splitting_coefficient_α_eV_Å": 0, "conduction_spin_splitting_meV": 0, "conduction_spin_splitting_coefficient_α_eV_Å": 0}, "ground_state": {"method": "r²SCAN+rVV10", "program": "dft", "energy_above_hull_meV_per_atom": 38, "magnetic_order": "none"}, "notes_on_the_results": {"notes": ["Without the coupling, neither edge is a threefold level that lies clear of the other bands, so no split-off energy is given.", "The remaining notes are on the crystal's structure and ground state.", "The crystal lies 38 meV per atom above another structure of this formula, one from our own calculations in space group P4/n."]}, "run_times": {"this_property": ["r²SCAN single point, 2 runs (14 atoms): 8 s (60 k-points) and 16 s (243 k-points) on 4 vCPUs (AMD EPYC).", "r²SCAN single point with band energies (14 atoms, 60 k-points, bands at 120 k-points): 8 s on 16 vCPUs (AMD EPYC).", "r²SCAN single point with band energies (14 atoms, 60 k-points, bands at 30 k-points): 11 s on 4 vCPUs (AMD EPYC).", "r²SCAN+SOC single point with band energies (14 atoms, 60 k-points, with a search for the band edges over many further k-points): 12 s on 16 vCPUs (AMD EPYC).", "Together these used 7.7 vCPU-minutes."]}}